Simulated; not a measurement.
{"formula": "AgPuO(PO4)", "space_group": "C2/c", "property": "band gap", "method": {"name": "HSE06, without phonons or spin–orbit coupling", "program": "dft", "known_error": "We have no test on such magnets, and in our tests on four magnetic dioxides of actinides HSE06 missed the measured gap by 0.3 eV on average."}, "notes": ["The least direct gap is taken within one spin.", "Spin–orbit coupling, which is left out, splits a partly filled f shell, and may change this gap markedly.", "Coordinates of k are in the reciprocal axes of the conventional cell.", "The remaining notes are on the crystal's structure and ground state.", "A partly filled 5f shell has several states in r²SCAN, and a calculation can end in one that is up to 0.1 eV per atom above the lowest, with another gap and another ranking of the magnetic orders.", "r²SCAN puts the filled 5f levels of plutonium too high and the empty ones too low, so the real gap may be much wider than r²SCAN's, as it was by 1.5 to 2 eV in our tests of three dioxides.", "r²SCAN can choose the wrong magnetic order, or give one to a crystal that really has none."], "caution": "The crystal's structure or ground state is in some doubt; see the notes after the results.", "values": {"band_gap_eV": 2.68, "gap_type": "indirect, but nearly direct", "valence_top_at": "zone-boundary point k = (0, 1, 0)", "conduction_bottom_at": "zone-boundary point k = (0.5, 0.5, 0)", "least_direct_gap_eV": 2.71, "least_direct_gap_at": "Γ", "band_gap_with_spin_orbit_eV": null}, "structure": {"cell": {"a": 7.623, "b": 8.902, "c": 7.997, "beta": 117.91}, "sites": [["Ag", "4e", 0, 0.3262, 0.25], ["Pu", "4a", 0, 0, 0], ["P", "4e", 0, 0.6663, 0.25], ["O", "4e", 0, 0.0814, 0.25], ["O", "8f", 0.0658, 0.2349, 0.6317], ["O", "8f", 0.1709, 0.4394, 0.88]], "relaxed_in": "r²SCAN", "starting_structure": "a calculated one from the Alexandria database"}, "ground_state": {"method": "r²SCAN", "program": "dft", "energy_above_hull_meV_per_atom": 35, "band_gap_eV": 0.89, "band_gap_with_spin_orbit_eV": 0.87, "magnetic_order": "ferromagnetic", "kind_of_order_is_decided_in_this_method": false}, "notes_on_the_results": {"notes": ["Both edges belong to the majority spin.", "HSE06 with spin–orbit coupling isn't set up here for magnets. The change that the coupling makes in r²SCAN would leave a gap of 2.66 eV, but what it does to this partly filled shell there needn't hold in HSE06.", "The remaining notes are on the crystal's structure and ground state.", "The ground state's moments on plutonium are the spins alone, without the orbital moments that spin–orbit coupling brings. The real moments on plutonium, and their order, may be quite different, or they may vanish.", "The magnetic order is undecided, since the lowest states are too close to rank with confidence."]}, "run_times": {"this_property": ["HSE06 single point with band energies, 2 runs (16 atoms, 45 k-points, bands at 5 k-points, spin-polarised): 6.9 to 7.1 min each on 16 vCPUs (Intel Xeon).", "PBEsol+U single point, 2 runs (16 atoms, 12 k-points, spin-polarised): 17 to 29 s each on 4 vCPUs (Intel Xeon).", "PBEsol+U search for the lowest filling of the orbitals (16 atoms, 12 k-points, spin-polarised, light settings): 58 s on 4 vCPUs (Intel Xeon).", "Together these used 3.9 vCPU-hours."]}}